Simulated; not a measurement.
{"formula": "Ra3CoO5", "space_group": "I4/mcm", "property": "altermagnetism and spin splitting", "method": {"name": "r²SCAN+U (U = 2.3 eV on Co)", "program": "dft", "known_error": "Its classing of a given order agreed with a second analysis for all 137 antiferromagnets in our tests, so it is as sure as the calculated order and structure."}, "notes": ["The values leave out spin–orbit coupling.", "The remaining notes are on the crystal's structure and ground state.", "Nearly all the compounds of Ra from which the hull is built are copies of like elements' compounds, so a missing competing phase is likelier than usual.", "In our tests on oxides, the gap in r²SCAN with a U missed measured ones by 0.5 eV on average, and was about as often too wide as too narrow.", "With spin–orbit coupling a gap in r²SCAN+U is usually too narrow, so it needn't be nearer the real one than the gap without.", "r²SCAN+U can choose the wrong magnetic order, or give one to a crystal that really has none."], "caution": "The crystal's structure or ground state is in some doubt; see the notes after the results.", "values": {"is_altermagnet": false, "largest_spin_moment_within_a_sphere_μB": 2.95}, "structure": {"cell": {"a": 7.521, "c": 11.842}, "sites": [["Ra", "4a", 0, 0, 0.25], ["Ra", "8h", 0.1776, 0.6776, 0], ["Co", "4b", 0, 0.5, 0.25], ["O", "4c", 0, 0, 0], ["O", "16l", 0.1348, 0.6348, 0.3415]], "relaxed_in": "r²SCAN+U (U = 2.3 eV on Co)", "starting_structure": "a guess, made by putting other elements into another crystal's structure, with its cell estimated from like compounds, by learned potentials and a fit to DFT's volumes"}, "ground_state": {"method": "r²SCAN+U", "program": "dft", "energy_above_hull_meV_per_atom": 0, "magnetic_order": "antiferromagnetic"}, "notes_on_the_results": {"notes": ["In the calculated order, spins are parallel out to 5.32 Å, and opposed in all of the Co–Co pairs at 5.92 Å and in none at 7.52 Å. The real crystal's pattern can be another.", "It isn't an altermagnet, since a translation takes one spin's atoms to the other's, which makes the two spins' bands the same at every k-point. None of the orders that were searched is one.", "The remaining notes are on the crystal's structure and ground state.", "The ground state's band edges weren't searched for again with spin–orbit coupling, so its gap with that may be too wide."]}}